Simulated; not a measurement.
{"formula": "MgSnAs2", "space_group": "I-42d", "property": "point defect", "of": {"defect": "Sn on As's site"}, "method": {"name": "DD-RSH-CAM supercell at one k-point, with the atoms held where r²SCAN+rVV10 left them after a search in PBEsol, and corrected for its size", "program": "VASP 6.6.1, with our DFT code for the band gap and the permittivities, and pydefect 0.10.1 for the correction", "known_error": "This sort of defect wasn't checked systematically, but donors' levels deeper than 0.1 eV were 0.4 eV from measured ones on average, and anion vacancies' 0.2 eV."}, "notes": ["Charges from +3 to −1 were calculated, in a supercell of 48 atoms whose images lie 11.3 Å apart. There, at one mean-value k-point, away from Γ, VASP relaxed 17 defect structures with PBEsol, and then, with r²SCAN+rVV10, the best at each charge that the defect held. A relaxation stops, often at its first step in the second functional, once it is predicted to gain under 4 meV more in the first or 8 meV in the second, and that gain is counted. One that runs out of steps may have up to 50 meV left. The size correction (after Kumagai and Oba) uses a static permittivity of 11.7 to 12.5 by axis.", "VASP then ran DD-RSH-CAM on six of the defect's structures and on the perfect cell, with the atoms held. Those are the states that were stable in r²SCAN or might become so, and the hybrid hasn't tested any other charge. The valence-band top is the perfect cell's highest level, moved by r²SCAN's step from its k-point to the true top, and the gap of 1.5 eV is DD-RSH-CAM's by our DFT code. These values leave out spin–orbit coupling, which narrows the ground state's gap by 0.07 eV. DD-RSH-CAM's share of exact exchange falls from 100% at short range to 10% at long range, which is the inverse of the crystal's electronic permittivity, and is half way between at 0.4 Å.", "Only the nearest neighbours are listed, so longer bonds may be left out."], "caution": "The crystal's structure or ground state is in some doubt; see the notes after the results.", "structure": {"cell": {"a": 6.072, "c": 11.871}, "sites": [["Mg", "4a", 0, 0, 0], ["Sn", "4b", 0, 0, 0.5], ["As", "8d", 0.2499, 0.25, 0.125]], "relaxed_in": "r²SCAN+rVV10", "starting_structure": "a calculated one from the Materials Project"}, "values": {"host_band_gap_eV": 1.46, "stable_charges": [1, 0, -1], "transition_levels": [{"charges": "+1/0", "above_valence_band_eV": 0.35, "below_conduction_band_eV": 1.11}, {"charges": "0/-1", "above_valence_band_eV": 1.03, "below_conduction_band_eV": 0.44}]}, "ground_state": {"method": "r²SCAN+rVV10", "program": "our DFT code", "energy_above_hull_meV_per_atom": 0, "magnetic_order": "none"}, "notes_on_the_results": {"notes": ["As the Fermi level rises through the gap, the defect's charge goes from +1 to 0, then −1. (+1/0) lies 0.35 eV above the valence-band top and 1.11 eV below the conduction-band bottom. (0/−1) lies 1.03 eV above the valence-band top and 0.44 eV below the conduction-band bottom.", "Counting from the valence-band top, the study from r²SCAN+rVV10's energies, in HSE06's gap of 1.3 eV, has (+1/0) at 0.18 eV; (0/−1) at 0.86 eV. That puts (+1/0) 1.12 eV and (0/−1) 0.43 eV below HSE06's conduction-band bottom.", "At a charge of −1, it has 2 Mg at 2.73 Å and 2 Sn at 2.74 Å, where As had 2 Mg at 2.61 Å and 2 Sn at 2.61 Å. At a charge of 0, with one unpaired electron and 57% of the atoms' spin on one Sn, it has 2 Sn at 2.77 Å and 2 Mg at 2.79 to 2.87 Å, where As had 2 Mg at 2.61 Å and 2 Sn at 2.61 Å. At a charge of +1, it has 2 Sn at 2.79 to 2.82 Å and 2 Mg at 2.80 to 3.26 Å, where As had 2 Mg at 2.61 Å and 2 Sn at 2.61 Å, and lies 0.4 Å off the site.", "The remaining notes are on the crystal's structure and ground state.", "At its size, the gap in r²SCAN+rVV10 is typically 20 to 40% too narrow, by our tests, and can be under half the real one."]}, "run_times": {"this_property": ["Our DFT code, r²SCAN DFPT permittivity and Born charges with their ground state (8 atoms, 5×5×5 k-mesh, 9×9×9 k-mesh for the density and further k-points of its own for the field's response): 2.4 min on 4 vCPUs (Intel Xeon 6975P-C).", "Our DFT code, RPA@r²SCAN dielectric matrix at one q-point with its ground state (8 atoms, 4 k-points, 913 empty bands, 150 eV screening cutoff): 28 s on 16 vCPUs (Intel Xeon).", "Our DFT code, DD-RSH-CAM single point (8 atoms, 75 k-points): 52 s on 16 vCPUs (Intel Xeon).", "Our DFT code, DD-RSH-CAM's screened stand-in single point with band energies (8 atoms, 75 k-points, bands at 2 k-points): 77 s on 16 vCPUs (AMD EPYC).", "Our DFT code, r²SCAN single point, 2 runs (8 atoms): 5 s (75 k-points) and 12 s (200 k-points) on 4 vCPUs.", "Our DFT code, r²SCAN single point with band energies, 3 runs (8 atoms): from 8 s (5×5×5 k-mesh, bands at 4 k-points) to 23 s (75 k-points, bands at 49 k-points) on 4 vCPUs, summing to 48 s.", "Our DFT code, HSE06 single point with band energies (8 atoms, 75 k-points, bands at 2 k-points): 52 s on 16 vCPUs (AMD EPYC).", "Our DFT code, r²SCAN DFPT Γ-point phonons, permittivity and Born charges with their ground state (8 atoms, 5×5×5 k-mesh, 9×9×9 k-mesh for the density and further k-points of its own for the field's response): 73 s on 16 vCPUs (AMD EPYC).", "pydefect, finite-size charge corrections, 25 runs: 2 to 3 s each on 4 vCPUs, summing to 55 s.", "Its runs, timed or not, include those on the perfect crystal, and the semilocal search for the defect's structures."]}}